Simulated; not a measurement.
{"formula": "SnBr4·5H2O", "space_group": "C2/c", "property": "Bader charges", "method": {"name": "r²SCAN+rVV10, with Bader's analysis of the density", "program": "our DFT code", "known_error": "In our tests on over 100 crystals, our DFT code's and VASP's mean charges of an element differed by 0.01 e in the median, and by about 0.3 e at most, in perchlorates, where our DFT code's match a calculation with all the electrons."}, "notes": ["Sites are numbered by element in the order of the structure's list, and are given only where an element's atoms differ by 0.05 e or more.", "A Bader charge is not an oxidation state: in a salt it's usually smaller, and in an alloy it also counts how the atoms share the space.", "Our own script averages the atoms' charges, and gives any maximum of the density on a bond between two like atoms of a non-metal or metalloid to those atoms.", "The values leave out spin–orbit coupling.", "The remaining notes are on the crystal's structure and ground state.", "In a crystal of molecules, the gap in r²SCAN+rVV10 was typically 35 to 45% narrower than by G₀W₀ in our tests."], "structure": {"cell": {"a": 12.698, "b": 9.997, "c": 8.751, "beta": 105.6}, "sites": [["Sn", "4e", 0, 0.2397, 0.25], ["O", "4e", 0, 0.6924, 0.25], ["O", "8f", 0.075, 0.0724, 0.3894], ["O", "8f", 0.1354, 0.1097, 0.7038], ["H", "8f", 0.0312, 0.3665, 0.8388], ["H", "8f", 0.0917, 0.1885, 0.7172], ["H", "8f", 0.1059, 0.0781, 0.5067], ["H", "8f", 0.1103, -0.0047, 0.8362], ["H", "8f", 0.2108, 0.1406, 0.7378], ["Br", "8f", 0.1205, 0.4048, 0.447], ["Br", "8f", 0.1471, 0.2193, 0.098]], "relaxed_in": "r²SCAN+rVV10", "starting_structure": "a measured one from the Crystallography Open Database"}, "values": {"mean_charges_e": {"Sn": 2.07, "O": -1.26, "H": 0.64, "Br": -0.54}, "charges_of_unlike_sites_e": {"O1": -1.22, "O2": -1.29, "O3": -1.24, "H1": 0.61, "H2": 0.64, "H3": 0.67, "H4": 0.66, "H5": 0.6}, "mean_basin_volumes_Å3": {"Sn": 13.1, "O": 16.8, "H": 1.9, "Br": 37.8}}, "ground_state": {"method": "r²SCAN+rVV10", "program": "our DFT code", "energy_above_hull_meV_per_atom": 0, "magnetic_order": "none"}, "run_times": {"this_property": ["Our DFT code, r²SCAN+rVV10 single point with Bader charges (40 atoms, 84 k-points): 22 s on 16 vCPUs (AMD EPYC)."]}}